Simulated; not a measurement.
{"material": "amorphous GaLaO₃ on 4H-SiC", "family": "amorphous insulators on GaN and silicon carbide", "design": {"channel": "4H-SiC", "host": "La", "guest": "Ga", "share": 0.5, "nitrogen": 0}, "what": "one periodic stack of amorphous GaLaO₃ and 4H-SiC(0001), with two interfaces", "formula": "Ga19La19C120H24O69Si120", "method": "Quenched from the melt with the learned potential PET-MAD, and partly relaxed in r²SCAN with the channel's inner planes held. The barriers use this stack's line-up, HSE06 edges for the channel, and dielectric-dependent PBE0 edges for the vibrating glass. The channel is two mirrored halves, whose backs are capped with hydrogen and face each other across a gap.", "check_against_measurements": {"summary": "Barriers for holes were compared with 18 photoemission values from three groups, mostly of simple oxides on GaN. A change of insulator within one group's values was 0.63 eV off, against 1.03 eV for predicting no change, but among the metal oxides alone it was hardly better than predicting no change. Barriers for electrons failed the same check (1.6 eV off, no better than no change), and oxynitrides, the interface's own dipole and the other properties are unchecked.", "properties": {"barrier for holes": {"bar": "missed, with an error in a change of 0.63 eV, where 0.5 was allowed and predicting no change gives 1.03", "least_change_taken_as_resolved": "0.65 eV"}}, "failed": {"barrier for electrons": "an error in a change of 1.63 eV, against a bar of 0.50 and 1.60 for predicting no change"}}, "known_limit": "Against 12 measured cases on GaN and SiC, ten of this method's conduction edges were within about 0.8 eV, as often high as low. MgO's was about 3 eV too low, and that of an oxide of Al and Ti 1.5 eV too high. So a change in the barrier for electrons between insulators was no better than predicting none.", "caveats": ["By our own rule, a cell is partly crystallised if its cations' strongest Bragg peak is over half a perfect crystal's. Glassy ones have 0.15 to 0.4 of it, and some lie between.", "The hybrid's gaps of these glasses can miss those of real films by about 2 eV either way. Silica's is 9.9 eV against a measured 8.9 (Afanas'ev and Stesmans, 2000), and MgO's barriers on GaN are 2.3 eV for holes and 0.1 for electrons, against a measured 1.2 and 2.8 (Supardan and colleagues, 2019)."], "quench_ps": 14.1, "partly_crystallised": false, "strongest_bragg_peak_of_the_cations": 0.229, "barriers_ev": {"electrons": -0.107, "holes": 2.246}, "r2scan_gap_at_one_k_point_ev": 2.693, "largest_force_left_ev_angstrom": 0.028, "structure_from_learned_potential": {"lattice_angstrom": [[9.228, 5.328, 0.0], [-9.228, 5.328, 0.0], [0.0, 0.0, 45.37]], "sites_fractional": [["Si", 0.0005, 0.5011, 0.6056], ["Si", 0.1667, 0.8346, 0.6034], ["Si", 0.9998, 0.0028, 0.602], ["Si", 0.1653, 0.3326, 0.6045], ["Si", 0.3337, 0.6692, 0.6049], ["Si", 0.331, 0.1656, 0.6039], ["Si", 0.4997, 0.5016, 0.6037], ["Si", 0.6674, 0.8369, 0.6033], ["Si", 0.5018, 0.0039, 0.6041], ["Si", 0.6663, 0.3353, 0.6028], ["Si", 0.833, 0.6676, 0.6066], ["Si", 0.8343, 0.174, 0.603], ["C", 0.1668, 0.6674, 0.5908], ["C", 0.3334, 0.001, 0.59], ["C", 0.167, 0.1678, 0.5897], ["C", 0.333, 0.5023, 0.591], ["C", 0.4998, 0.8349, 0.5905], ["C", 0.4979, 0.334, 0.5899], ["C", 0.6677, 0.6689, 0.5911], ["C", 0.8328, 0.0039, 0.5896], ["C", 0.6663, 0.169, 0.5898], ["C", 0.8347, 0.503, 0.591], ["C", 0.9987, 0.8333, 0.5908], ["C", 0.0016, 0.3372, 0.5901], ["Si", 0.1666, 0.6664, 0.5488], ["Si", 0.3333, 0.0002, 0.5485], ["Si", 0.1669, 0.167, 0.5483], ["Si", 0.3331, 0.5006, 0.5489], ["Si", 0.4996, 0.8333, 0.5486], ["Si", 0.4994, 0.3333, 0.5484], ["Si", 0.6671, 0.6669, 0.5488], ["Si", 0.8331, 0.0008, 0.5481], ["Si", 0.6664, 0.1669, 0.5483], ["Si", 0.8339, 0.5009, 0.549], ["Si", 0.9995, 0.8327, 0.5487], ["Si", 0.0003, 0.3343, 0.5486], ["C", 0.1667, 0.5, 0.5348], ["C", 0.3333, 0.8333, 0.5348], ["C", 0.1667, 1.0, 0.5348], ["C", 0.3333, 0.3333, 0.5348], ["C", 0.5, 0.6667, 0.5348], ["C", 0.5, 0.1667, 0.5348], ["C", 0.6667, 0.5, 0.5348], ["C", 0.8333, 0.8333, 0.5348], ["C", 0.6667, 1.0, 0.5348], ["C", 0.8333, 0.3333, 0.5348], ["C", 0.0, 0.6667, 0.5348], ["C", 0.0, 0.1667, 0.5348], ["Si", 0.1667, 0.5, 0.493], ["Si", 0.3333, 0.8333, 0.493], ["Si", 0.1667, 1.0, 0.493], ["Si", 0.3333, 0.3333, 0.493], ["Si", 0.5, 0.6667, 0.493], ["Si", 0.5, 0.1667, 0.493], ["Si", 0.6667, 0.5, 0.493], ["Si", 0.8333, 0.8333, 0.493], ["Si", 0.6667, 1.0, 0.493], ["Si", 0.8333, 0.3333, 0.493], ["Si", 0.0, 0.6667, 0.493], ["Si", 0.0, 0.1667, 0.493], ["C", 0.1667, 0.6667, 0.4791], ["C", 0.3333, 0.0, 0.4791], ["C", 0.1667, 0.1667, 0.4791], ["C", 0.3333, 0.5, 0.4791], ["C", 0.5, 0.8333, 0.4791], ["C", 0.5, 0.3333, 0.4791], ["C", 0.6667, 0.6667, 0.4791], ["C", 0.8333, 0.0, 0.4791], ["C", 0.6667, 0.1667, 0.4791], ["C", 0.8333, 0.5, 0.4791], ["C", 0.0, 0.8333, 0.4791], ["C", 0.0, 0.3333, 0.4791], ["Si", 0.1667, 0.6667, 0.4375], ["Si", 0.3333, 0.0, 0.4375], ["Si", 0.1667, 0.1667, 0.4375], ["Si", 0.3333, 0.5, 0.4375], ["Si", 0.5, 0.8333, 0.4375], ["Si", 0.5, 0.3333, 0.4375], ["Si", 0.6667, 0.6667, 0.4375], ["Si", 0.8333, 0.0, 0.4375], ["Si", 0.6667, 0.1667, 0.4375], ["Si", 0.8333, 0.5, 0.4375], ["Si", 0.0, 0.8333, 0.4375], ["Si", 0.0, 0.3333, 0.4375], ["C", 1.0, 0.5, 0.4238], ["C", 0.1667, 0.8333, 0.4238], ["C", 0.0, 0.0, 0.4238], ["C", 0.1667, 0.3333, 0.4238], ["C", 0.3333, 0.6667, 0.4238], ["C", 0.3333, 0.1667, 0.4238], ["C", 0.5, 0.5, 0.4238], ["C", 0.6667, 0.8333, 0.4238], ["C", 0.5, 1.0, 0.4238], ["C", 0.6667, 0.3333, 0.4238], ["C", 0.8333, 0.6667, 0.4238], ["C", 0.8333, 0.1667, 0.4238], ["Si", 1.0, 0.5, 0.382], ["Si", 0.1667, 0.8333, 0.382], ["Si", 0.0, 0.0, 0.382], ["Si", 0.1667, 0.3333, 0.382], ["Si", 0.3333, 0.6667, 0.382], ["Si", 0.3333, 0.1667, 0.382], ["Si", 0.5, 0.5, 0.382], ["Si", 0.6667, 0.8333, 0.382], ["Si", 0.5, 1.0, 0.382], ["Si", 0.6667, 0.3333, 0.382], ["Si", 0.8333, 0.6667, 0.382], ["Si", 0.8333, 0.1667, 0.382], ["C", 0.1667, 0.6667, 0.3681], ["C", 0.3333, 0.0, 0.3681], ["C", 0.1667, 0.1667, 0.3681], ["C", 0.3333, 0.5, 0.3681], ["C", 0.5, 0.8333, 0.3681], ["C", 0.5, 0.3333, 0.3681], ["C", 0.6667, 0.6667, 0.3681], ["C", 0.8333, 0.0, 0.3681], ["C", 0.6667, 0.1667, 0.3681], ["C", 0.8333, 0.5, 0.3681], ["C", 0.0, 0.8333, 0.3681], ["C", 0.0, 0.3333, 0.3681], ["H", 0.1667, 0.6667, 0.3445], ["H", 0.3333, 0.0, 0.3445], ["H", 0.1667, 0.1667, 0.3445], ["H", 0.3333, 0.5, 0.3445], ["H", 0.5, 0.8333, 0.3445], ["H", 0.5, 0.3333, 0.3445], ["H", 0.6667, 0.6667, 0.3445], ["H", 0.8333, 0.0, 0.3445], ["H", 0.6667, 0.1667, 0.3445], ["H", 0.8333, 0.5, 0.3445], ["H", 0.0, 0.8333, 0.3445], ["H", 0.0, 0.3333, 0.3445], ["Si", 0.001, 0.5007, 0.0001], ["Si", 0.169, 0.8339, 0.0009], ["Si", 0.0002, 0.0004, 0.9989], ["Si", 0.1684, 0.3328, 0.9996], ["Si", 0.3333, 0.6676, 0.998], ["Si", 0.3349, 0.1691, 0.9991], ["Si", 0.503, 0.5061, 0.0003], ["Si", 0.6687, 0.8336, 0.001], ["Si", 0.4986, 0.0015, 0.0004], ["Si", 0.6694, 0.3347, 0.9988], ["Si", 0.8336, 0.6682, 0.0012], ["Si", 0.8268, 0.1589, 0.0019], ["C", 0.1682, 0.6669, 0.0137], ["C", 0.3338, 0.0026, 0.0138], ["C", 0.1677, 0.1664, 0.0132], ["C", 0.3336, 0.5017, 0.0132], ["C", 0.5004, 0.8342, 0.0131], ["C", 0.5012, 0.336, 0.0126], ["C", 0.668, 0.6684, 0.0147], ["C", 0.8344, 0.9974, 0.0148], ["C", 0.6642, 0.1669, 0.0144], ["C", 0.8344, 0.5011, 0.0137], ["C", 0.0017, 0.8345, 0.0136], ["C", 0.9984, 0.3308, 0.013], ["Si", 0.1671, 0.6666, 0.0554], ["Si", 0.3335, 0.0008, 0.0556], ["Si", 0.1669, 0.1665, 0.0551], ["Si", 0.3332, 0.5004, 0.0551], ["Si", 0.4998, 0.8333, 0.0552], ["Si", 0.5, 0.3336, 0.055], ["Si", 0.6668, 0.667, 0.056], ["Si", 0.8337, 0.9993, 0.0559], ["Si", 0.6659, 0.1668, 0.0557], ["Si", 0.8334, 0.5, 0.0554], ["Si", 0.0003, 0.8338, 0.0554], ["Si", 0.9999, 0.333, 0.0552], ["C", 0.1667, 0.5, 0.0693], ["C", 0.3333, 0.8333, 0.0693], ["C", 0.1667, 1.0, 0.0693], ["C", 0.3333, 0.3333, 0.0693], ["C", 0.5, 0.6667, 0.0693], ["C", 0.5, 0.1667, 0.0693], ["C", 0.6667, 0.5, 0.0693], ["C", 0.8333, 0.8333, 0.0693], ["C", 0.6667, 1.0, 0.0693], ["C", 0.8333, 0.3333, 0.0693], ["C", 0.0, 0.6667, 0.0693], ["C", 0.0, 0.1667, 0.0693], ["Si", 0.1667, 0.5, 0.111], ["Si", 0.3333, 0.8333, 0.111], ["Si", 0.1667, 1.0, 0.111], ["Si", 0.3333, 0.3333, 0.111], ["Si", 0.5, 0.6667, 0.111], ["Si", 0.5, 0.1667, 0.111], ["Si", 0.6667, 0.5, 0.111], ["Si", 0.8333, 0.8333, 0.111], ["Si", 0.6667, 1.0, 0.111], ["Si", 0.8333, 0.3333, 0.111], ["Si", 0.0, 0.6667, 0.111], ["Si", 0.0, 0.1667, 0.111], ["C", 0.1667, 0.6667, 0.1249], ["C", 0.3333, 0.0, 0.1249], ["C", 0.1667, 0.1667, 0.1249], ["C", 0.3333, 0.5, 0.1249], ["C", 0.5, 0.8333, 0.1249], ["C", 0.5, 0.3333, 0.1249], ["C", 0.6667, 0.6667, 0.1249], ["C", 0.8333, 0.0, 0.1249], ["C", 0.6667, 0.1667, 0.1249], ["C", 0.8333, 0.5, 0.1249], ["C", 0.0, 0.8333, 0.1249], ["C", 0.0, 0.3333, 0.1249], ["Si", 0.1667, 0.6667, 0.1665], ["Si", 0.3333, 0.0, 0.1665], ["Si", 0.1667, 0.1667, 0.1665], ["Si", 0.3333, 0.5, 0.1665], ["Si", 0.5, 0.8333, 0.1665], ["Si", 0.5, 0.3333, 0.1665], ["Si", 0.6667, 0.6667, 0.1665], ["Si", 0.8333, 0.0, 0.1665], ["Si", 0.6667, 0.1667, 0.1665], ["Si", 0.8333, 0.5, 0.1665], ["Si", 0.0, 0.8333, 0.1665], ["Si", 0.0, 0.3333, 0.1665], ["C", 1.0, 0.5, 0.1802], ["C", 0.1667, 0.8333, 0.1802], ["C", 0.0, 0.0, 0.1802], ["C", 0.1667, 0.3333, 0.1802], ["C", 0.3333, 0.6667, 0.1802], ["C", 0.3333, 0.1667, 0.1802], ["C", 0.5, 0.5, 0.1802], ["C", 0.6667, 0.8333, 0.1802], ["C", 0.5, 1.0, 0.1802], ["C", 0.6667, 0.3333, 0.1802], ["C", 0.8333, 0.6667, 0.1802], ["C", 0.8333, 0.1667, 0.1802], ["Si", 1.0, 0.5, 0.222], ["Si", 0.1667, 0.8333, 0.222], ["Si", 0.0, 0.0, 0.222], ["Si", 0.1667, 0.3333, 0.222], ["Si", 0.3333, 0.6667, 0.222], ["Si", 0.3333, 0.1667, 0.222], ["Si", 0.5, 0.5, 0.222], ["Si", 0.6667, 0.8333, 0.222], ["Si", 0.5, 1.0, 0.222], ["Si", 0.6667, 0.3333, 0.222], ["Si", 0.8333, 0.6667, 0.222], ["Si", 0.8333, 0.1667, 0.222], ["C", 0.1667, 0.6667, 0.2359], ["C", 0.3333, 0.0, 0.2359], ["C", 0.1667, 0.1667, 0.2359], ["C", 0.3333, 0.5, 0.2359], ["C", 0.5, 0.8333, 0.2359], ["C", 0.5, 0.3333, 0.2359], ["C", 0.6667, 0.6667, 0.2359], ["C", 0.8333, 0.0, 0.2359], ["C", 0.6667, 0.1667, 0.2359], ["C", 0.8333, 0.5, 0.2359], ["C", 0.0, 0.8333, 0.2359], ["C", 0.0, 0.3333, 0.2359], ["H", 0.1667, 0.6667, 0.2595], ["H", 0.3333, 0.0, 0.2595], ["H", 0.1667, 0.1667, 0.2595], ["H", 0.3333, 0.5, 0.2595], ["H", 0.5, 0.8333, 0.2595], ["H", 0.5, 0.3333, 0.2595], ["H", 0.6667, 0.6667, 0.2595], ["H", 0.8333, 0.0, 0.2595], ["H", 0.6667, 0.1667, 0.2595], ["H", 0.8333, 0.5, 0.2595], ["H", 0.0, 0.8333, 0.2595], ["H", 0.0, 0.3333, 0.2595], ["Ga", 0.4335, 0.169, 0.8571], ["La", 0.627, 0.6822, 0.6798], ["O", 0.6581, 0.6844, 0.7545], ["O", 0.1749, 0.8386, 0.6399], ["O", 0.2824, 0.6712, 0.8277], ["Ga", 0.8267, 0.679, 0.7429], ["O", 0.4471, 0.3001, 0.8267], ["O", 0.1791, 0.8384, 0.9645], ["O", 0.8777, 0.4899, 0.8362], ["Ga", 0.3204, 0.4394, 0.7326], ["O", 0.305, 0.9815, 0.8465], ["O", 0.3813, 0.3278, 0.7522], ["O", 0.8126, 0.8079, 0.9101], ["La", 0.9718, 0.2987, 0.934], ["La", 0.7792, 0.893, 0.794], ["O", 0.8327, 0.6686, 0.6429], ["O", 0.1255, 0.3212, 0.7247], ["O", 0.8522, 0.698, 0.7028], ["O", 0.7779, 0.6888, 0.8182], ["O", 0.691, 0.2286, 0.7946], ["O", 0.5374, 0.8269, 0.9138], ["O", 0.7854, 0.5016, 0.7577], ["O", 0.657, 0.3348, 0.6388], ["Ga", 0.5227, 0.7486, 0.7467], ["O", 0.3982, 0.0401, 0.9059], ["O", 0.1727, 0.3301, 0.9636], ["O", 0.0042, 0.5038, 0.9641], ["O", 0.0011, 0.4994, 0.6418], ["La", 0.5761, 0.4572, 0.7866], ["Ga", 0.9816, 0.9753, 0.9237], ["La", 0.453, 0.1294, 0.7194], ["La", 0.9907, 0.6616, 0.931], ["O", 0.6765, 0.3335, 0.9633], ["Ga", 0.2167, 0.8925, 0.8825], ["O", 0.3281, 0.6085, 0.7509], ["La", 0.0593, 0.9106, 0.6772], ["O", 0.0197, 0.0636, 0.8079], ["O", 0.6797, 0.8507, 0.6399], ["Ga", 0.053, 0.2369, 0.8225], ["O", 0.3395, 0.1673, 0.962], ["Ga", 0.7709, 0.2924, 0.8313], ["O", 0.4006, 0.2845, 0.8833], ["Ga", 0.2437, 0.5542, 0.7911], ["O", 0.02, 0.5283, 0.711], ["O", 0.9033, 0.4451, 0.9025], ["Ga", 0.6833, 0.677, 0.9412], ["O", 0.1634, 0.3287, 0.6399], ["Ga", 0.3026, 0.999, 0.9416], ["O", 0.4018, 0.5381, 0.6985], ["Ga", 0.4902, 0.3263, 0.6555], ["La", 0.4811, 0.9965, 0.8034], ["O", 0.104, 0.6127, 0.7792], ["O", 0.1977, 0.0439, 0.7152], ["O", 0.3108, 0.8739, 0.6951], ["O", 0.3551, 0.9817, 0.7614], ["Ga", 0.3764, 0.3914, 0.8519], ["La", 0.9097, 0.3546, 0.7537], ["La", 0.6239, 0.2752, 0.9159], ["La", 0.3548, 0.3786, 0.9279], ["O", 0.4992, 0.0011, 0.6401], ["O", 0.869, 0.9985, 0.6919], ["Ga", 0.3472, 0.6938, 0.9223], ["La", 0.1668, 0.4642, 0.6769], ["O", 0.8286, 0.6754, 0.9649], ["O", 0.5025, 0.4959, 0.6402], ["O", 0.8342, 0.1782, 0.6393], ["O", 0.4256, 0.559, 0.8019], ["O", 0.9983, 0.0038, 0.9633], ["O", 0.8897, 0.2174, 0.843], ["La", 0.0977, 0.5201, 0.8669], ["O", 0.6198, 0.1958, 0.8588], ["O", 0.5167, 0.5293, 0.9642], ["O", 0.5625, 0.8778, 0.7762], ["O", 0.7188, 0.1209, 0.9154], ["O", 0.8665, 0.0678, 0.7537], ["O", 0.6706, 0.8311, 0.9639], ["La", 0.0133, 0.7238, 0.8117], ["O", 0.0281, 0.7481, 0.8655], ["La", 0.1738, 0.7619, 0.7378], ["O", 0.8026, 0.1298, 0.9666], ["Ga", 0.8383, 0.0256, 0.6541], ["O", 0.2465, 0.5012, 0.908], ["O", 0.9874, 0.8226, 0.7629], ["La", 0.7439, 0.0007, 0.8784], ["O", 0.335, 0.6802, 0.642], ["O", 0.3325, 0.1674, 0.6405], ["O", 0.5091, 0.5834, 0.8608], ["O", 0.7222, 0.1878, 0.7184], ["Ga", 0.466, 0.6859, 0.8335], ["Ga", 0.6303, 0.9703, 0.9442], ["O", 0.1927, 0.3585, 0.849], ["La", 0.1132, 0.125, 0.7543], ["O", 0.3325, 0.6683, 0.9623], ["Ga", 0.7573, 0.0337, 0.7197], ["O", 0.0984, 0.3562, 0.7892], ["O", 0.9792, 0.1199, 0.903], ["O", 0.5603, 0.3562, 0.6926], ["O", 0.9913, 0.0068, 0.6383], ["O", 0.2168, 0.7318, 0.9017], ["O", 0.6108, 0.8772, 0.8349], ["Ga", 0.3434, 0.8498, 0.6572], ["O", 0.5925, 0.8522, 0.7126], ["La", 0.7618, 0.6208, 0.8687], ["La", 0.826, 0.4731, 0.678], ["O", 0.6376, 0.5211, 0.9141], ["O", 0.1284, 0.936, 0.9153], ["O", 0.49, 0.9997, 0.9634]]}, "structure_after_r2scan": {"lattice_angstrom": [[9.228, 5.328, 0.0], [-9.228, 5.328, 0.0], [0.0, 0.0, 45.37]], "sites_fractional": [["Si", 0.0003, 0.4997, 0.6054], ["Si", 0.1666, 0.8337, 0.6034], ["Si", 0.9992, 0.0022, 0.6021], ["Si", 0.1649, 0.3315, 0.6044], ["Si", 0.3331, 0.6679, 0.6047], ["Si", 0.3301, 0.1642, 0.6038], ["Si", 0.4993, 0.4999, 0.6037], ["Si", 0.666, 0.8348, 0.6032], ["Si", 0.5013, 0.0025, 0.6039], ["Si", 0.6655, 0.3337, 0.6025], ["Si", 0.8326, 0.6665, 0.6066], ["Si", 0.8335, 0.1723, 0.6032], ["C", 0.1662, 0.6665, 0.5907], ["C", 0.3331, 0.0001, 0.59], ["C", 0.1664, 0.1667, 0.5897], ["C", 0.3329, 0.5011, 0.5911], ["C", 0.4992, 0.8337, 0.5904], ["C", 0.4974, 0.3327, 0.5898], ["C", 0.667, 0.6674, 0.591], ["C", 0.8319, 0.0023, 0.5896], ["C", 0.666, 0.1679, 0.5897], ["C", 0.8342, 0.5018, 0.591], ["C", 0.9986, 0.8329, 0.591], ["C", 0.0008, 0.3354, 0.5901], ["Si", 0.1665, 0.6662, 0.5489], ["Si", 0.3333, 0.0001, 0.5485], ["Si", 0.1668, 0.1668, 0.5483], ["Si", 0.3331, 0.5005, 0.5489], ["Si", 0.4995, 0.8331, 0.5486], ["Si", 0.4991, 0.333, 0.5484], ["Si", 0.6669, 0.6666, 0.5489], ["Si", 0.8329, 0.0005, 0.5482], ["Si", 0.6664, 0.1666, 0.5483], ["Si", 0.8339, 0.5008, 0.5491], ["Si", 0.9995, 0.8326, 0.5488], ["Si", 0.0001, 0.3339, 0.5487], ["C", 0.1667, 0.5, 0.5348], ["C", 0.3333, 0.8333, 0.5348], ["C", 0.1667, 1.0, 0.5348], ["C", 0.3333, 0.3333, 0.5348], ["C", 0.5, 0.6667, 0.5348], ["C", 0.5, 0.1667, 0.5348], ["C", 0.6667, 0.5, 0.5348], ["C", 0.8333, 0.8333, 0.5348], ["C", 0.6667, 1.0, 0.5348], ["C", 0.8333, 0.3333, 0.5348], ["C", 0.0, 0.6667, 0.5348], ["C", 0.0, 0.1667, 0.5348], ["Si", 0.1667, 0.5, 0.493], ["Si", 0.3333, 0.8333, 0.493], ["Si", 0.1667, 1.0, 0.493], ["Si", 0.3333, 0.3333, 0.493], ["Si", 0.5, 0.6667, 0.493], ["Si", 0.5, 0.1667, 0.493], ["Si", 0.6667, 0.5, 0.493], ["Si", 0.8333, 0.8333, 0.493], ["Si", 0.6667, 1.0, 0.493], ["Si", 0.8333, 0.3333, 0.493], ["Si", 0.0, 0.6667, 0.493], ["Si", 0.0, 0.1667, 0.493], ["C", 0.1667, 0.6667, 0.4791], ["C", 0.3333, 0.0, 0.4791], ["C", 0.1667, 0.1667, 0.4791], ["C", 0.3333, 0.5, 0.4791], ["C", 0.5, 0.8333, 0.4791], ["C", 0.5, 0.3333, 0.4791], ["C", 0.6667, 0.6667, 0.4791], ["C", 0.8333, 0.0, 0.4791], ["C", 0.6667, 0.1667, 0.4791], ["C", 0.8333, 0.5, 0.4791], ["C", 0.0, 0.8333, 0.4791], ["C", 0.0, 0.3333, 0.4791], ["Si", 0.1667, 0.6667, 0.4375], ["Si", 0.3333, 0.0, 0.4375], ["Si", 0.1667, 0.1667, 0.4375], ["Si", 0.3333, 0.5, 0.4375], ["Si", 0.5, 0.8333, 0.4375], ["Si", 0.5, 0.3333, 0.4375], ["Si", 0.6667, 0.6667, 0.4375], ["Si", 0.8333, 0.0, 0.4375], ["Si", 0.6667, 0.1667, 0.4375], ["Si", 0.8333, 0.5, 0.4375], ["Si", 0.0, 0.8333, 0.4375], ["Si", 0.0, 0.3333, 0.4375], ["C", 1.0, 0.5, 0.4238], ["C", 0.1667, 0.8333, 0.4238], ["C", 0.0, 0.0, 0.4238], ["C", 0.1667, 0.3333, 0.4238], ["C", 0.3333, 0.6667, 0.4238], ["C", 0.3333, 0.1667, 0.4238], ["C", 0.5, 0.5, 0.4238], ["C", 0.6667, 0.8333, 0.4238], ["C", 0.5, 1.0, 0.4238], ["C", 0.6667, 0.3333, 0.4238], ["C", 0.8333, 0.6667, 0.4238], ["C", 0.8333, 0.1667, 0.4238], ["Si", 1.0, 0.5, 0.382], ["Si", 0.1667, 0.8333, 0.382], ["Si", 0.0, 0.0, 0.382], ["Si", 0.1667, 0.3333, 0.382], ["Si", 0.3333, 0.6667, 0.382], ["Si", 0.3333, 0.1667, 0.382], ["Si", 0.5, 0.5, 0.382], ["Si", 0.6667, 0.8333, 0.382], ["Si", 0.5, 1.0, 0.382], ["Si", 0.6667, 0.3333, 0.382], ["Si", 0.8333, 0.6667, 0.382], ["Si", 0.8333, 0.1667, 0.382], ["C", 0.1667, 0.6667, 0.3681], ["C", 0.3333, 0.0, 0.3681], ["C", 0.1667, 0.1667, 0.3681], ["C", 0.3333, 0.5, 0.3681], ["C", 0.5, 0.8333, 0.3681], ["C", 0.5, 0.3333, 0.3681], ["C", 0.6667, 0.6667, 0.3681], ["C", 0.8333, 0.0, 0.3681], ["C", 0.6667, 0.1667, 0.3681], ["C", 0.8333, 0.5, 0.3681], ["C", 0.0, 0.8333, 0.3681], ["C", 0.0, 0.3333, 0.3681], ["H", 0.1667, 0.6667, 0.3445], ["H", 0.3333, 0.0, 0.3445], ["H", 0.1667, 0.1667, 0.3445], ["H", 0.3333, 0.5, 0.3445], ["H", 0.5, 0.8333, 0.3445], ["H", 0.5, 0.3333, 0.3445], ["H", 0.6667, 0.6667, 0.3445], ["H", 0.8333, 0.0, 0.3445], ["H", 0.6667, 0.1667, 0.3445], ["H", 0.8333, 0.5, 0.3445], ["H", 0.0, 0.8333, 0.3445], ["H", 0.0, 0.3333, 0.3445], ["Si", 0.0005, 0.4985, 1.0], ["Si", 0.1681, 0.8316, 0.0011], ["Si", 0.0004, 0.9985, 0.9991], ["Si", 0.1671, 0.3308, 0.9995], ["Si", 0.3332, 0.6662, 0.9985], ["Si", 0.3347, 0.167, 0.9993], ["Si", 0.5018, 0.5038, 0.0003], ["Si", 0.669, 0.8318, 0.001], ["Si", 0.4996, 0.0001, 0.0003], ["Si", 0.6695, 0.3341, 0.9995], ["Si", 0.8329, 0.6658, 0.0014], ["Si", 0.8271, 0.1584, 0.0013], ["C", 0.1676, 0.6651, 0.0138], ["C", 0.334, 0.0006, 0.0137], ["C", 0.1677, 0.165, 0.0132], ["C", 0.3329, 0.4998, 0.0132], ["C", 0.501, 0.8331, 0.0131], ["C", 0.5006, 0.3344, 0.0127], ["C", 0.6673, 0.6665, 0.0147], ["C", 0.8345, 0.9969, 0.0145], ["C", 0.6646, 0.1657, 0.0144], ["C", 0.8348, 0.5, 0.014], ["C", 0.0011, 0.8326, 0.0138], ["C", 0.9981, 0.3293, 0.013], ["Si", 0.1668, 0.6661, 0.0553], ["Si", 0.3336, 0.0005, 0.0555], ["Si", 0.1669, 0.1663, 0.0551], ["Si", 0.333, 0.5, 0.055], ["Si", 0.5001, 0.8332, 0.0552], ["Si", 0.4998, 0.3334, 0.055], ["Si", 0.6666, 0.6667, 0.0559], ["Si", 0.8337, 0.9993, 0.0557], ["Si", 0.666, 0.1665, 0.0556], ["Si", 0.8337, 0.4999, 0.0554], ["Si", 0.0001, 0.8333, 0.0554], ["Si", 0.9996, 0.3325, 0.0551], ["C", 0.1667, 0.5, 0.0693], ["C", 0.3333, 0.8333, 0.0693], ["C", 0.1667, 1.0, 0.0693], ["C", 0.3333, 0.3333, 0.0693], ["C", 0.5, 0.6667, 0.0693], ["C", 0.5, 0.1667, 0.0693], ["C", 0.6667, 0.5, 0.0693], ["C", 0.8333, 0.8333, 0.0693], ["C", 0.6667, 1.0, 0.0693], ["C", 0.8333, 0.3333, 0.0693], ["C", 0.0, 0.6667, 0.0693], ["C", 0.0, 0.1667, 0.0693], ["Si", 0.1667, 0.5, 0.111], ["Si", 0.3333, 0.8333, 0.111], ["Si", 0.1667, 1.0, 0.111], ["Si", 0.3333, 0.3333, 0.111], ["Si", 0.5, 0.6667, 0.111], ["Si", 0.5, 0.1667, 0.111], ["Si", 0.6667, 0.5, 0.111], ["Si", 0.8333, 0.8333, 0.111], ["Si", 0.6667, 1.0, 0.111], ["Si", 0.8333, 0.3333, 0.111], ["Si", 0.0, 0.6667, 0.111], ["Si", 0.0, 0.1667, 0.111], ["C", 0.1667, 0.6667, 0.1249], ["C", 0.3333, 0.0, 0.1249], ["C", 0.1667, 0.1667, 0.1249], ["C", 0.3333, 0.5, 0.1249], ["C", 0.5, 0.8333, 0.1249], ["C", 0.5, 0.3333, 0.1249], ["C", 0.6667, 0.6667, 0.1249], ["C", 0.8333, 0.0, 0.1249], ["C", 0.6667, 0.1667, 0.1249], ["C", 0.8333, 0.5, 0.1249], ["C", 0.0, 0.8333, 0.1249], ["C", 0.0, 0.3333, 0.1249], ["Si", 0.1667, 0.6667, 0.1665], ["Si", 0.3333, 0.0, 0.1665], ["Si", 0.1667, 0.1667, 0.1665], ["Si", 0.3333, 0.5, 0.1665], ["Si", 0.5, 0.8333, 0.1665], ["Si", 0.5, 0.3333, 0.1665], ["Si", 0.6667, 0.6667, 0.1665], ["Si", 0.8333, 0.0, 0.1665], ["Si", 0.6667, 0.1667, 0.1665], ["Si", 0.8333, 0.5, 0.1665], ["Si", 0.0, 0.8333, 0.1665], ["Si", 0.0, 0.3333, 0.1665], ["C", 1.0, 0.5, 0.1802], ["C", 0.1667, 0.8333, 0.1802], ["C", 0.0, 0.0, 0.1802], ["C", 0.1667, 0.3333, 0.1802], ["C", 0.3333, 0.6667, 0.1802], ["C", 0.3333, 0.1667, 0.1802], ["C", 0.5, 0.5, 0.1802], ["C", 0.6667, 0.8333, 0.1802], ["C", 0.5, 1.0, 0.1802], ["C", 0.6667, 0.3333, 0.1802], ["C", 0.8333, 0.6667, 0.1802], ["C", 0.8333, 0.1667, 0.1802], ["Si", 1.0, 0.5, 0.222], ["Si", 0.1667, 0.8333, 0.222], ["Si", 0.0, 0.0, 0.222], ["Si", 0.1667, 0.3333, 0.222], ["Si", 0.3333, 0.6667, 0.222], ["Si", 0.3333, 0.1667, 0.222], ["Si", 0.5, 0.5, 0.222], ["Si", 0.6667, 0.8333, 0.222], ["Si", 0.5, 1.0, 0.222], ["Si", 0.6667, 0.3333, 0.222], ["Si", 0.8333, 0.6667, 0.222], ["Si", 0.8333, 0.1667, 0.222], ["C", 0.1667, 0.6667, 0.2359], ["C", 0.3333, 0.0, 0.2359], ["C", 0.1667, 0.1667, 0.2359], ["C", 0.3333, 0.5, 0.2359], ["C", 0.5, 0.8333, 0.2359], ["C", 0.5, 0.3333, 0.2359], ["C", 0.6667, 0.6667, 0.2359], ["C", 0.8333, 0.0, 0.2359], ["C", 0.6667, 0.1667, 0.2359], ["C", 0.8333, 0.5, 0.2359], ["C", 0.0, 0.8333, 0.2359], ["C", 0.0, 0.3333, 0.2359], ["H", 0.1667, 0.6667, 0.2595], ["H", 0.3333, 0.0, 0.2595], ["H", 0.1667, 0.1667, 0.2595], ["H", 0.3333, 0.5, 0.2595], ["H", 0.5, 0.8333, 0.2595], ["H", 0.5, 0.3333, 0.2595], ["H", 0.6667, 0.6667, 0.2595], ["H", 0.8333, 0.0, 0.2595], ["H", 0.6667, 0.1667, 0.2595], ["H", 0.8333, 0.5, 0.2595], ["H", 0.0, 0.8333, 0.2595], ["H", 0.0, 0.3333, 0.2595], ["Ga", 0.4276, 0.1767, 0.8564], ["La", 0.6293, 0.6773, 0.6797], ["O", 0.648, 0.6595, 0.7548], ["O", 0.1748, 0.837, 0.64], ["O", 0.2848, 0.6675, 0.826], ["Ga", 0.8174, 0.6597, 0.7435], ["O", 0.4048, 0.2795, 0.8253], ["O", 0.1763, 0.8338, 0.9648], ["O", 0.8943, 0.4761, 0.8342], ["Ga", 0.3203, 0.4198, 0.7315], ["O", 0.3281, 0.9823, 0.8481], ["O", 0.3785, 0.3049, 0.7509], ["O", 0.8136, 0.7933, 0.9106], ["La", 0.9728, 0.2938, 0.9323], ["La", 0.7731, 0.8702, 0.7946], ["O", 0.833, 0.6672, 0.6431], ["O", 0.1238, 0.3061, 0.7241], ["O", 0.8553, 0.689, 0.7035], ["O", 0.7639, 0.6566, 0.8192], ["O", 0.6375, 0.2167, 0.8005], ["O", 0.5379, 0.8133, 0.9142], ["O", 0.786, 0.485, 0.758], ["O", 0.6548, 0.3318, 0.6385], ["Ga", 0.5162, 0.7272, 0.747], ["O", 0.3986, 0.0359, 0.907], ["O", 0.1686, 0.3258, 0.9635], ["O", 0.0023, 0.4984, 0.9639], ["O", 0.0016, 0.497, 0.6416], ["La", 0.565, 0.4273, 0.7875], ["Ga", 0.9815, 0.9643, 0.9244], ["La", 0.4522, 0.1222, 0.7202], ["La", 0.9884, 0.6567, 0.9311], ["O", 0.6781, 0.336, 0.9641], ["Ga", 0.2233, 0.8893, 0.8826], ["O", 0.3242, 0.5848, 0.7501], ["La", 0.054, 0.9054, 0.6764], ["O", 0.0064, 0.0506, 0.8086], ["O", 0.6765, 0.8458, 0.6399], ["Ga", 0.0259, 0.2213, 0.8221], ["O", 0.3399, 0.1636, 0.962], ["Ga", 0.7566, 0.2829, 0.8329], ["O", 0.359, 0.262, 0.8829], ["Ga", 0.2387, 0.5403, 0.7903], ["O", 0.0169, 0.5132, 0.7097], ["O", 0.9046, 0.445, 0.9023], ["Ga", 0.6794, 0.6664, 0.9413], ["O", 0.1639, 0.327, 0.6398], ["Ga", 0.2996, 0.9923, 0.9422], ["O", 0.4042, 0.5204, 0.6977], ["Ga", 0.4882, 0.3217, 0.6555], ["La", 0.4647, 0.967, 0.8038], ["O", 0.1076, 0.6068, 0.777], ["O", 0.1827, 0.0173, 0.717], ["O", 0.3126, 0.87, 0.695], ["O", 0.3456, 0.9628, 0.7616], ["Ga", 0.3433, 0.3731, 0.8516], ["La", 0.9203, 0.3506, 0.7507], ["La", 0.6183, 0.2582, 0.9186], ["La", 0.3498, 0.3681, 0.9278], ["O", 0.4991, 0.9993, 0.6399], ["O", 0.859, 0.9839, 0.6916], ["Ga", 0.3465, 0.6848, 0.9231], ["La", 0.1726, 0.4631, 0.6765], ["O", 0.8265, 0.6694, 0.965], ["O", 0.5037, 0.493, 0.6403], ["O", 0.8317, 0.1743, 0.6395], ["O", 0.4139, 0.5374, 0.8019], ["O", 0.0012, 0.9991, 0.9636], ["O", 0.8476, 0.1753, 0.8403], ["La", 0.1035, 0.5295, 0.8672], ["O", 0.6292, 0.2813, 0.8627], ["O", 0.5132, 0.5245, 0.964], ["O", 0.5597, 0.8588, 0.7761], ["O", 0.7157, 0.1048, 0.9132], ["O", 0.8618, 0.05, 0.7539], ["O", 0.6725, 0.828, 0.9639], ["La", 0.005, 0.7027, 0.8109], ["O", 0.042, 0.7397, 0.8638], ["La", 0.1631, 0.7607, 0.7366], ["O", 0.8028, 0.1307, 0.9657], ["Ga", 0.8335, 0.0207, 0.6541], ["O", 0.241, 0.4928, 0.9087], ["O", 0.9725, 0.8083, 0.7645], ["La", 0.7452, 0.9656, 0.8797], ["O", 0.3335, 0.6774, 0.6419], ["O", 0.3304, 0.1646, 0.6404], ["O", 0.4914, 0.5588, 0.861], ["O", 0.7136, 0.1697, 0.7202], ["Ga", 0.4617, 0.6673, 0.833], ["Ga", 0.6306, 0.9634, 0.944], ["O", 0.1616, 0.3473, 0.8487], ["La", 0.1066, 0.1096, 0.756], ["O", 0.3337, 0.67, 0.9629], ["Ga", 0.7493, 0.0159, 0.7207], ["O", 0.0856, 0.3424, 0.7887], ["O", 0.978, 0.1072, 0.9035], ["O", 0.5593, 0.3436, 0.6924], ["O", 0.9893, 0.0065, 0.6384], ["O", 0.2226, 0.7308, 0.9028], ["O", 0.61, 0.8557, 0.8355], ["Ga", 0.3438, 0.8482, 0.6569], ["O", 0.5875, 0.8333, 0.7132], ["La", 0.7439, 0.5722, 0.8682], ["La", 0.825, 0.4682, 0.6767], ["O", 0.6305, 0.5062, 0.9142], ["O", 0.1283, 0.9277, 0.9149], ["O", 0.4931, 0.9986, 0.9631]]}, "definitions": "The barrier for holes is the channel's valence edge less the insulator's, and that for electrons is the insulator's conduction edge less the channel's. By our own rule, the glass's valence edge passes over one filled level for every 20 anions, which in oxides usually puts it 0.2 to 0.7 eV under the highest, and with nitrogen can put it further. Its conduction edge passes over up to as many empty levels that are spread over fewer than ten atoms.", "run_times": ["r²SCAN and HSE06 on the channel's crystal (8 atoms): 8 s on 16 vCPUs (Intel Xeon).", "melt, quench and vibrations of the glass with PET-MAD, 6 runs (105 atoms): 1,977 to 2,139 s each on 4 vCPUs (AMD EPYC).", "r²SCAN relaxation of the glass in the DFT code, 6 runs (105 atoms): 121 to 1,697 s each on 16 vCPUs (AMD EPYC).", "levels of the glass in the DFT code, once with HSE06 and twice with dielectric-dependent PBE0, 6 runs (105 atoms): 342 to 593 s each on 16 vCPUs (AMD EPYC, Intel Xeon).", "melt and quench of the insulator on the channel with PET-MAD, 10 runs (275 atoms): 693 to 1,661 s each on 16 vCPUs (AMD EPYC, Intel Xeon).", "r²SCAN relaxation of the stack in the DFT code, 10 runs (371 atoms): 341 to 852 s each on 16 vCPUs (AMD EPYC, Intel Xeon)."]}